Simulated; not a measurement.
{"step": "HCO* → CH* + O*", "face": "ScSi(010)", "about": "Part of a network of reactions for the thermal atomic layer deposition of ScSi on itself. The slab was cut from the crystal at rev-vdW-DF2's lattice (a = 3.975, b = 9.870, c = 3.658 Å), and is 7.6 Å thick, with its lowest 50% of atoms held and Sc and Si outermost. In rev-vdW-DF2 it had the lowest surface energy of 26 endings of 9 low-index faces that aren't polar, each in its smallest cell, at chemical potentials midway between those of the film's equilibria with its two neighbouring solids. In rev-vdW-DF2's tests of this slab with Cl, CO and an adatom, a finer k-mesh than the energies' moved an energy of adsorption by up to 0.01 eV (0.6%), a wider cell (where the site was the same) by 0.007 eV (0.3%), and more held layers by 0.02 eV (1.1%), where the percentages are of those energies' mean size. Its low work function can bring the program's warning of density in the vacuum, but 7.5 Å more vacuum moved the energies of HN(CH₃)₂, CH₃ and Br by at most 0.001 eV (0.1% of their binding).", "method": "Plane-wave PAW DFT in our DFT code. rev-vdW-DF2 made the structures and vibrations, from starts that learned potentials proposed, and r²SCAN+rVV10, optB88-vdW and RPBE are single points on those structures. optB88-vdW is close kin to rev-vdW-DF2, so their agreement shows little, and RPBE has no dispersion, so it binds large fragments too weakly. A star marks what is adsorbed. Each fragment is alone in its cell on a clean face, where a film that grows is crowded and rough. Energies are electronic, with no zero-point energy unless they say so. The slab is Sc32Si32, with its lowest 32 atoms held, in a cell of 1.16 nm² by 22.5 Å, with a dipole correction. Its k-mesh is 2×2 shifted for structures and 3×3 for energies, which are extrapolated from a Gaussian smearing of 0.2 eV. Each energy had a search for lower electronic states. rev-vdW-DF2's also tested for a magnet, and the other methods have spin only where it found one. Wavenumbers are with the slab held still, so by the reduced mass the stretch of a bond to one of its atoms is too low, by up to about half where that atom is much the lighter. Reactants and products are each at their lowest found, and apart, from runs that aren't among those timed here. Atoms count as bonded within 1.22 times the sum of their covalent radii plus 0.1 Å, and hollows of different stacking aren't told apart.", "search": "The learned potential PET-MAD began 18 scans and 40 guesses with the bonds half made, and refined the lowest, which it also tried at 24 other places. Another learned potential climbed from 32 copies of the lowest tops. DFT tried 3 of the lowest paths, and a lower one may exist. Moves between sites and conformers are taken to be faster than the step. One calculator jumped between all these structures, which is the likely cause of any warning on its trajectory's energy.", "known_errors": ["Against 15 barriers of small molecules on Ru, Rh, Ir and NiAl, derived from measurements (three are those of functionals that match molecular beams, one of them RPBE), the mean absolute error was 0.41 eV (46% of the mean size) in rev-vdW-DF2, 0.50 (55%) in r²SCAN+rVV10, 0.35 (39%) in optB88-vdW and 0.16 (18%) in RPBE. On average rev-vdW-DF2 put the 7 from the gas 0.56 eV (77%) too low, the 5 splittings on the surface 0.29 eV (31%) too low and the 3 recombinations 0.28 eV (22%) too high. In rev-vdW-DF2, 29 differences between them of over 0.2 eV (0.87 on average) were 58% off, and 86% had the right sign. So rev-vdW-DF2 missed our pass mark (0.2 eV and 25%, with differences under 50% off and 85% right in sign). RPBE met it. Trends between faces are barely tested. No measured case had a halogen, a precursor or a large ligand, or was on Mo or a silicide.", "A random 162 steps were searched again on PET-MAD alone, about three times as hard and from another seed. In rev-vdW-DF2 its top was over 0.1 eV lower (about 14% of a typical barrier) in 24, and that much higher in 11. Only 10 of the lower ones were converged saddles that lead to the products, and those were at most 0.5 eV lower.", "As a test of the program alone, VASP made r²SCAN+rVV10 single points on the same structures for 1099 steps of smaller fragments without spin. Its barriers differed from our DFT code's by a mean 0.004 eV (0.6% of their mean size), and by at most 0.03."], "outcome": "The top is a saddle that was converged on DFT's forces, with a negative curvature along its mode. DFT relaxations from its two sides gave the structures before and after it. Those could stop at 0.05 eV/Å, so either may be a shelf and no true minimum.", "top_above_the_reactants_eV": {"rev-vdW-DF2": 0.74, "r²SCAN+rVV10": 0.82, "optB88-vdW": 0.68, "RPBE": 0.76, "range": "0.14 eV, 19% of their mean size (0.14 eV without RPBE)"}, "reaction_energy_eV": {"rev-vdW-DF2": -0.88, "r²SCAN+rVV10": -0.95, "optB88-vdW": -0.99, "RPBE": -1.01, "range": "0.13 eV, 14% of their mean size (0.11 eV without RPBE)", "signs": "agree"}, "rates": {"about": "By transition-state theory, at kT/h over the highest in free energy of the top and the two sides, with no tunnelling, diffusion or count of equivalent paths. Where two fragments meet, a constant is per site, and is to be multiplied by both coverages. The adsorbate's atoms vibrate harmonically on a rigid slab, with imaginary modes and those under 50 cm⁻¹ raised to that, which understates the entropy of what is loosely bound.", "°C": [200, 300, 400], "forward": {"rev-vdW-DF2_zero_point_change_to_the_top_eV": -0.07, "rev-vdW-DF2_prefactor_over_the_top_at_300_°C_per_s": "1.2e+13", "log10_rate_constant_per_s": {"rev-vdW-DF2": [5.9, 7.2, 8.1], "r²SCAN+rVV10": [5.1, 6.5, 7.6], "optB88-vdW": [6.5, 7.7, 8.6], "RPBE": [5.7, 7.1, 8.0], "range": [1.4, 1.2, 1.0], "range_without_RPBE": [1.4, 1.2, 1.0]}}, "backward": {"rev-vdW-DF2_zero_point_change_to_the_top_eV": -0.02, "rev-vdW-DF2_prefactor_over_the_top_at_300_°C_per_s": "8.6e+12", "log10_rate_constant_per_s": {"rev-vdW-DF2": [-4.2, -1.2, 1.0], "r²SCAN+rVV10": [-5.7, -2.4, -0.1], "optB88-vdW": [-4.7, -1.6, 0.6], "RPBE": [-5.8, -2.5, -0.2], "range": [1.6, 1.3, 1.2], "range_without_RPBE": [1.5, 1.2, 1.1]}}}, "in_rev-vdW-DF2": {"apart": {"HCO*": "C to 2 Sc and 1 Si; O to 2 Sc", "CH*": "C to 2 Sc and 1 Si", "O*": "O to 2 Sc"}, "along_the_path": {"before": {"eV_against_the_top_on_the_structures_mesh": -0.7, "parting_C1–O3_Å": 1.42, "bonded": "C to 2 Sc and 1 Si; O to 2 Sc"}, "top": {"eV_against_the_top_on_the_structures_mesh": 0.0, "parting_C1–O3_Å": 1.92, "bonded": "C to 4 Sc and 1 Si; O to 2 Sc"}, "after": {"eV_against_the_top_on_the_structures_mesh": -1.58, "parting_C1–O3_Å": 3.04, "bonded": "C to 2 Sc and 1 Si; O to 2 Sc"}}, "at_the_top": {"bonds_to_the_slab_Å": {"C1–Si(s)": [1.83], "C1–Sc(s)": [2.44, 2.64, 2.68, 2.81], "O3–Sc(s)": [2.01, 2.04]}, "own_bonds_Å": {"C1–H2": 1.1}, "bader_charge_e": -2.3, "bader_charges_e": {"C1": -1.27, "H2": 0.02, "O3": -1.06}, "work_function_eV": {"clean": 2.93, "with_it": 3.22}, "d_band_centre_of_the_bonded_atoms_when_clean_eV": 1.38, "largest_move_of_a_slab_atom_Å": 0.47, "wavenumbers_cm-1": "580i 150 257 380 389 437 584 804 2943", "structure_Å": "C1 0.00 0.00 0.94; H2 -0.63 -0.15 1.83; O3 1.28 -1.32 1.49; Si(s) 0.04 -0.25 -0.88; Sc(s) -0.06 2.28 0.07; Sc(s) -2.50 -0.28 0.01; Sc(s) 0.44 -2.68 0.22; Sc(s) 2.53 -0.35 0.25"}}, "run_times": ["a search for a fragment's poses with the learned potential PET-MAD (67 atoms): 133 s on 16 vCPUs (AMD EPYC).", "a search for a step's saddles with the learned potential PET-MAD (67 atoms): 677 s on 16 vCPUs (AMD EPYC).", "rev-vdW-DF2 search for a saddle and its ends in our DFT code, with the learned potential PET-MAD choosing the steps (67 atoms): 525 s on 16 vCPUs (AMD EPYC).", "rev-vdW-DF2 relaxation of a slab in our DFT code (64 atoms): 66 s on 16 vCPUs (Intel Xeon).", "rev-vdW-DF2 single point on a slab in our DFT code, with a search for lower electronic states, 3 runs (64 to 67 atoms): 38 to 219 s each on 16 vCPUs (AMD EPYC, Intel Xeon).", "r²SCAN+rVV10 single point on a slab in our DFT code, with a search for lower electronic states, 2 runs (64 to 67 atoms): 104 to 267 s each on 16 vCPUs (AMD EPYC, Intel Xeon).", "optB88-vdW single point on a slab in our DFT code, with a search for lower electronic states, 2 runs (64 to 67 atoms): 47 to 88 s each on 16 vCPUs (AMD EPYC, Intel Xeon).", "RPBE single point on a slab in our DFT code, with a search for lower electronic states, 2 runs (64 to 67 atoms): 36 to 60 s each on 16 vCPUs (AMD EPYC, Intel Xeon).", "searches for saddles and their ends with a learned potential, and not DFT (67 atoms): 14 s on one shared H100.", "rev-vdW-DF2 force constants of an adsorbate by finite differences in our DFT code (67 atoms): 181 s on 16 vCPUs (AMD EPYC)."]}